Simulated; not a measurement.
{"formula": "V2CrGe", "space_group": "P4_2/mmc", "property": "surface energy and work function", "of": {"face": "(0 0 1)", "terminations": ["Cr, with V2Ge at 1.17 Å beneath it as cut", "V2Ge, with Cr at 1.18 Å beneath it as cut"]}, "method": {"name": "r²SCAN on a slab", "program": "dft", "known_error": "In our r²SCAN tests on four faces of Fe and Ni, work functions were 0.25 to 1.0 eV too low, and Fe's mean surface energy matched measurement; other magnets' are untested."}, "notes": ["The slab was started in the crystal's magnetic order, and no other was tried at the face.", "The surface stress is rough: in our test on one face of a metal, it went from 0.8 to 1.9 N/m with the mesh and the thickness.", "The moments are sizes, for each element's outermost atoms, however deep those lie. Each is within a sphere whose radius is about 0.4 of its atom's shortest bond, so a change in that bond at the face changes the value by that alone.", "The slab's two sides differ, so its energy and stress are their means, and any pair of numbers is in the order of the terminations.", "The slab is bare and stoichiometric. A learned potential (PET-OMat) chose its cut and starting positions, from which r²SCAN relaxed it, with its middle held. A reconstruction may have been missed, and no other thickness was tried.", "The remaining notes are on the crystal's structure and ground state.", "r²SCAN puts the magnetic metals Cr, Fe and Co too low in energy beside many of their compounds, so one that has been made can seem unstable, most of all where that element is among its competing phases.", "r²SCAN can give a metal moments that are too large, or that the real one lacks, and can choose the wrong order."], "values": {"mean_surface_energy_J_per_m2": 2.42, "work_function_eV": [3.74, 4.43], "mean_tensile_surface_stress_averaged_over_directions_N_per_m": 1.5, "outer_atoms_move_out_from_slab_middle_A": [{"Cr": 0.07}, {"V": -0.12, "Ge": 0.07}], "moment_within_spheres_of_topmost_atoms_μB": [{"Cr": 3.4}, {"Cr": {"least": 2.03, "greatest": 2.37}}], "their_moment_within_spheres_in_the_crystal_μB": [{"Cr": 1.82}, {"Cr": 1.82}]}, "structure": {"cell": {"a": 4.698, "c": 4.699}, "sites": [["V", "4j", 0.247, 0, 0], ["Cr", "2f", 0.5, 0.5, 0.25], ["Ge", "2c", 0, 0.5, 0]], "relaxed_in": "r²SCAN", "starting_structure": "a calculated one from the Open Quantum Materials Database", "slab": {"atoms": 48, "thickness_A": 14.1, "surface_cell": {"a": 6.64, "b": 6.64, "gamma": 90.0}}}, "ground_state": {"method": "r²SCAN", "program": "dft", "energy_above_hull_meV_per_atom": 19, "magnetic_order": "antiferromagnetic"}, "notes_on_the_results": {"notes": ["The cut breaks 18.1 V–Cr (2.88 Å), 18.1 V–Ge (2.63 Å), 18.1 V–V (2.87 Å), 9.1 Cr–Ge (2.63 Å) and 4.5 Cr–Cr (2.35 Å) bonds per nm², for the two new faces together.", "Another cut of this face gives 2.33 J/m²."]}, "run_times": {"this_property": ["The learned potential PET-OMat, first guess at the structure, which DFT may not use (16 atoms): 13 s on 4 vCPUs (AMD EPYC).", "The learned potential PET-OMat, screening and relaxations of candidate slabs, 3 runs (at most 96 atoms): from 58 s (1 face) to 4.3 min (10 faces) on 16 vCPUs (AMD EPYC), summing to 6.7 min.", "r²SCAN relaxation in a fixed cell, 6 runs (spin-polarised, cell with vacuum): from 4.4 min (48 atoms, 36 k-points, 6 steps) to 20 min (64 atoms, 25 k-points, 9 steps) on 16 vCPUs (Intel Xeon), summing to 61 min.", "r²SCAN single point, 9 runs (spin-polarised): from 40 s (16 atoms, 1,134 k-points) to 12 min (64 atoms, 49 k-points, cell with vacuum) on 16 vCPUs, summing to 45 min.", "Together these used 30 vCPU-hours.", "These runs were for 6 cuts of its faces together."]}}